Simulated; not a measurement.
{"formula": "AcNiZn", "space_group": "P-6m2", "property": "orbital make-up of the electronic states", "method": {"name": "r²SCAN, with Löwdin's projections of the states", "program": "our DFT code", "known_error": "In our tests on 61 crystals, our DFT code and VASP agreed within 0.05 eV on a centre and 1 point on a share nine times in ten, but another choice of orbitals often changes a share by 10 to 60% of itself, and typically moves a centre by 0.1 eV, or by 0.3 for an early metal's d and 0.7 for a metal's p."}, "notes": ["Our DFT code projects the states on free atoms' orbitals, made orthogonal by Löwdin's method, and our own script averages over energy, so counts and shares are approximate.", "A shell's centre is the mean energy of the middle 80% of its filled states, over all its element's atoms, and its marks are the means around their 10% and 90% points. Its count includes its share of the bonds, so a formally empty shell has one too.", "In our tests against measurement (in arXiv:1505.05245 and arXiv:2007.11150), r²SCAN put the d states of Zn and Cd 1.6 to 3.2 eV too high.", "Energies are from the Fermi level, and states are counted down to −12 eV, or −17 for Ac 6d and Zn 3d. A shell may have gaps between its marks, so its centre is a mean and needn't be a level. Weight in a distant band can pull a mark far out, and the centre too.", "Densities of states are of both spins, and are converged to about 5%, except beside narrow peaks and in dips. Those at the Fermi level are averaged over about 0.1 eV, so beside a steep edge they take in its tail.", "The rest of the states lies in shells that aren't named, such as most elements' outer s, or in no orbital, as between the atoms. Most metals' empty p shells aren't projected on, so their neighbours' counts and shares take in part of that weight.", "The d shell of Ac is wide enough to take in part of the neighbours' states, so its weight in the filled states and at the Fermi level can be too high.", "The f shell of Ac is empty in the free atom, so its count is mixed in from other states, and its weight in the filled states and at the Fermi level depends much on the projection.", "The values leave out spin–orbit coupling."], "values": {"filled_shells": {"Ac 6d": {"electrons_per_atom": 2.6, "centre_eV": -2.35, "lower_mark_eV": -5.6, "upper_mark_eV": -0.3}, "Ac 5f": {"electrons_per_atom": 0.5, "centre_eV": -2.0, "lower_mark_eV": -5.2, "upper_mark_eV": -0.3}, "Ni 3d": {"electrons_per_atom": 8.9, "centre_eV": -1.56, "lower_mark_eV": -2.2, "upper_mark_eV": -1.0}, "Zn 3d": {"electrons_per_atom": 9.9, "centre_eV": -7.43, "lower_mark_eV": -7.5, "upper_mark_eV": -7.4}}, "states_at_the_fermi_level_per_eV_per_atom": 0.58, "mean_states_per_eV_per_atom_in_ranges_from_the_fermi_level": {"−1.5 to 0 eV": 1.29, "−0.3 to 0 eV": 0.72, "0 to 0.3 eV": 0.54, "0 to 1.5 eV": 0.93}, "shares_at_the_fermi_level_percent": {"Ac 6d": 44, "Ni 3d": 23, "Ac 5f": 8, "the rest": 25}, "states_at_the_fermi_level_per_eV_per_atom_of_its_element": {"Ac 6d": 0.76, "Ac 5f": 0.14, "Ni 3d": 0.4, "Zn 3d": 0.008}}, "structure": {"cell": {"a": 4.317, "c": 4.214}, "sites": [["Ac", "1a", 0, 0, 0], ["Ni", "1d", "1/3", "2/3", 0.5], ["Zn", "1f", "2/3", "1/3", 0.5]], "relaxed_in": "r²SCAN", "starting_structure": "a calculated one from the Open Quantum Materials Database"}, "ground_state": {"method": "r²SCAN", "program": "our DFT code", "energy_above_hull_meV_per_atom": 32, "magnetic_order": "none"}, "notes_on_the_results": {"notes": ["Within 1.5 eV of the Fermi level the density of states, per eV and atom and averaged over about 0.1 eV, is highest (4.95) at the lower end of that range. Within 1.5 eV of the Fermi level it is lowest (0.33) at −0.65 eV.", "The remaining notes are on the crystal's structure and ground state.", "The crystal lies 32 meV per atom above another structure of this formula, one built by analogy with a form of AcNiIn, in space group C2/m."]}, "run_times": {"this_property": ["Our DFT code, r²SCAN single point with density of states (3 atoms, 900 k-points, 5,184-point k-mesh for the density of states): 62 s on 4 vCPUs (Intel Xeon)."]}}